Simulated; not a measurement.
{"formula": "Ba2TaO5", "space_group": "Pnma", "property": "effective masses", "method": {"name": "r²SCAN without spin–orbit coupling or phonons, as the bare bands' conductivity masses, averaged over each edge's carriers at 300 K", "program": "The DFT code and BoltzTraP2 26.3.1", "known_error": "We have no test on magnets or on bands as narrow as its electrons' and holes', whose masses depend strongly on the functional, and whose real carriers often hop as small polarons."}, "notes": ["A carrier's mass is the harmonic mean over directions.", "The distance to the next band is the least at one k-point, among the states within 0.1 eV of the edge.", "A density-of-states mass is that of one band with both spins which would hold as many carriers.", "The moments are held in their order, which a real crystal may have lost at 300 K. Another order, even of nearly the same energy, can halve or double a heavy mass.", "Coordinates of k are in the reciprocal axes of the conventional cell.", "The remaining notes are on the crystal's structure and ground state.", "Where the moments lie on non-metals, the gap in r²SCAN can be far narrower than a hybrid functional's.", "r²SCAN can choose the wrong magnetic order, or give one to a crystal that really has none."], "caution": "Some of these results are doubtful; see the notes after them.", "values": {"electron_mass_mₑ": 5.0, "electron_masses_by_direction_mₑ": {"along b": 2.7, "along c": 7.0, "along a": 12}, "electron_density_of_states_mass_mₑ": 4.6, "effective_density_of_conduction_states_at_300_K_per_cm3": 2.5e+20, "conduction_bottom_at": "near k = (0, 0, 0.33)", "distance_to_the_next_conduction_band_of_its_spin_eV": 0.0, "distance_to_the_conduction_bottom_of_the_other_spin_eV": 3.99, "hole_mass_mₑ": 3.7, "hole_masses_by_direction_mₑ": {"along b": 1.5, "along a": 14, "along c": 14}, "hole_density_of_states_mass_mₑ": 3.7, "effective_density_of_valence_states_at_300_K_per_cm3": 1.8e+20, "valence_top_at": "Γ", "distance_to_the_next_valence_band_of_its_spin_eV": 0.0, "distance_to_the_valence_top_of_the_other_spin_eV": 0.14}, "structure": {"cell": {"a": 7.632, "b": 5.863, "c": 11.457}, "sites": [["Ba", "4c", 0.0205, 0.25, 0.2165], ["Ba", "4c", 0.3346, 0.25, 0.9158], ["Ta", "4c", 0.3034, 0.25, 0.5623], ["O", "4a", 0, 0, 0], ["O", "4c", 0.2248, 0.25, 0.402], ["O", "4c", 0.4955, 0.25, 0.6763], ["O", "8d", 0.1685, 0.0059, 0.6171]], "relaxed_in": "r²SCAN", "starting_structure": "a calculated one from the Alexandria database"}, "ground_state": {"method": "r²SCAN", "program": "dft", "energy_above_hull_meV_per_atom": 86, "magnetic_order": "ferromagnetic", "kind_of_order_is_decided_in_this_method": false}, "notes_on_the_results": {"notes": ["The valence band comes within 0.02 eV of its top at a point near k = (0, 0, 0.33) too.", "The gap of these bands, 1.09 eV, is well under HSE06's, 2.25, so their edges may be other states than the real ones, or have other shapes.", "The remaining notes are on the crystal's structure and ground state.", "The magnetic order is undecided, since the lowest states are too close to rank with confidence."]}, "run_times": {"this_property": ["r²SCAN single point with band energies, 6 runs (32 atoms, 80 k-points, spin-polarised): from 25 s (bands at 1 k-point) to 2.1 min (bands at 320 k-points) on 16 vCPUs (AMD EPYC), summing to 8.0 min.", "BoltzTraP2, band interpolation and Boltzmann transport (32 atoms, 22 bands, 410 irreducible k-points): 5 s on 4 vCPUs (AMD EPYC).", "Together these used 2.1 vCPU-hours."]}}